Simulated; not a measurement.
{"formula": "YSc2Ga9", "space_group": "P4/mmm", "property": "plasma frequency and Fermi velocity", "method": {"name": "r²SCAN", "program": "The DFT code and BoltzTraP2 26.3.1", "known_error": "In our tests on 28 metals, its plasma frequencies missed the measured ones by 13% in the median and were mostly too high, most of all in the magnets Fe and FeSn, at 1.7 and 2.6 times the measured."}, "notes": ["BoltzTraP2 interpolated the bands from 1598 irreducible k-points. The sums over the Fermi surface are at 300 K, without spin–orbit coupling. The plasma frequency is Drude's, unscreened. All electrons are taken to have one mean free path λ, which isn't calculated. Correlations that make electrons heavier are left out."], "structure": {"cell": {"a": 4.135, "c": 12.381}, "sites": [["Y", "1a", 0, 0, 0], ["Sc", "2g", 0, 0, 0.3383], ["Ga", "1c", 0.5, 0.5, 0], ["Ga", "2e", 0, 0.5, 0.5], ["Ga", "2h", 0.5, 0.5, 0.3356], ["Ga", "4i", 0, 0.5, 0.1753]], "relaxed_in": "r²SCAN", "starting_structure": "a calculated one from the Alexandria database"}, "values": {"plasma_frequency_eV": 6.32, "rms_fermi_velocity_1e5_m_per_s": 8.01, "resistivity_times_mean_free_path_1e-16_ohm_m2": 10.9, "lowest_plasma_frequency_eV": 6.29, "highest_plasma_frequency_eV": 6.38, "resistivity_times_mean_free_path_along_best_axis_1e-16_ohm_m2": 10.9, "resistivity_times_mean_free_path_along_worst_axis_1e-16_ohm_m2": 10.9}, "ground_state": {"method": "r²SCAN", "program": "dft", "energy_above_hull_meV_per_atom": 21, "magnetic_order": "none"}, "notes_on_the_results": {"notes": ["The plasma frequency is 6.29 eV in the ab plane and 6.38 along c, with a root mean square of 6.32. On their own k-mesh, these sums have 0.42 states per eV and atom at the Fermi level."]}, "run_times": {"this_property": ["r²SCAN single point with band energies (12 atoms, 196 k-points, bands at 50 k-points): 18 s on 4 vCPUs (AMD EPYC).", "r²SCAN single point with band energies, 8 runs (12 atoms, 196 k-points): from 9 s (bands at 105 k-points) to 39 s (bands at 1,598 k-points) on 16 vCPUs, summing to 2.9 min.", "BoltzTraP2, band interpolation and Boltzmann transport, 5 runs (12 atoms, 7 bands): from 12 s (50 irreducible k-points) to 27 s (1,598 irreducible k-points) on 4 vCPUs (Intel Xeon), summing to 79 s.", "Together these used 53 vCPU-minutes."]}}